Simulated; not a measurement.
{"formula": "SrInTaO5", "space_group": "C2/c", "property": "electric field gradients and quadrupole couplings", "method": {"name": "r²SCAN", "program": "dft", "known_error": "In our tests on 74 crystals, 83 quadrupole couplings of various elements lay typically 10% from the measured ones, and within 25% four times in five, though small ones can be far off."}, "notes": ["The gradients are for atoms at rest. Vzz is the tensor's principal value of largest size. A coupling is the size of eQVzz/h, for the isotope's tabulated quadrupole moment Q (Stone, IAEA, INDC(NDS)-0833, 2021). A site's number counts its element's sites in the structure's order.", "Spin–orbit coupling is left out, which can move the gradients at and beside In and Ta. In our tests it moved some heavy elements' by next to nothing, and Bi's in Bi₂Se₃ by over half.", "The remaining notes are on the crystal's structure and ground state.", "In a wide-gap oxide of Ti, V, Nb, Ta, Mo or W, the gap in r²SCAN is typically 0 to 15% below the measured edge of absorption, by our tests."], "caution": "Some of these results are doubtful; see the notes after them.", "structure": {"cell": {"a": 7.091, "b": 9.601, "c": 7.678, "beta": 113.99}, "sites": [["Sr", "4e", 0, 0.3234, 0.25], ["In", "4e", 0, 0.6885, 0.25], ["Ta", "4a", 0, 0, 0], ["O", "4e", 0, 0.0516, 0.25], ["O", "8f", 0.0956, 0.196, 0.5801], ["O", "8f", 0.2068, 0.4515, 0.9198]], "relaxed_in": "r²SCAN", "starting_structure": "a guess, made by putting other elements into a known structure and scaling its cell"}, "values": {"sites": {"Sr": {"Vzz_1e21_V_per_m2": 9.9, "asymmetry": 0.25, "isotope": "87Sr", "quadrupole_coupling_size_MHz": 73.0, "highest_NQR_line_MHz": 12.1}, "In": {"Vzz_1e21_V_per_m2": 6.03, "asymmetry": 0.24, "Vzz_axis": "at 50° to its shortest bond (to O)", "isotope": "115In", "quadrupole_coupling_size_MHz": 113, "highest_NQR_line_MHz": 18.7}, "Ta": {"Vzz_1e21_V_per_m2": -13.7, "asymmetry": 0.91, "isotope": "181Ta", "quadrupole_coupling_size_MHz": 1047, "highest_NQR_line_MHz": 204}, "O1": {"Vzz_1e21_V_per_m2": -2.59, "asymmetry": 0.41, "isotope": "17O", "quadrupole_coupling_size_MHz": 1.61, "highest_NQR_line_MHz": 0.467}, "O2": {"Vzz_1e21_V_per_m2": 5.38, "asymmetry": 0.06, "isotope": "17O", "quadrupole_coupling_size_MHz": 3.33, "highest_NQR_line_MHz": 0.998}, "O3": {"Vzz_1e21_V_per_m2": 4.87, "asymmetry": 0.12, "isotope": "17O", "quadrupole_coupling_size_MHz": 3.02, "highest_NQR_line_MHz": 0.902}}}, "ground_state": {"method": "r²SCAN", "program": "dft", "energy_above_hull_meV_per_atom": 105, "magnetic_order": "none"}, "notes_on_the_results": {"notes": ["By Löwdin's projections, In's p orbital along the axis of Vzz holds 0.38 electrons, and the two across it 0.41 each on average. These counts move charge from anions to cations, so they compare only between sites with like neighbours, and to about 0.03 electron. In our tests an imbalance of under 0.2 electron followed the gradient poorly.", "Where the asymmetry is near 1, Vzz's sign and axis say little."]}, "run_times": {"this_property": ["r²SCAN single point with electric field gradients (16 atoms, 160 k-points): 9 s on 16 vCPUs (AMD EPYC).", "r²SCAN single point (16 atoms, 160 k-points): 10 s on 16 vCPUs (AMD EPYC).", "Together these used 5.1 vCPU-minutes."]}}